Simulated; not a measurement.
{"formula": "NdVGe3", "space_group": "P6_3/mmc", "property": "optical response and colour of a metal", "method": {"name": "r²SCAN", "program": "our DFT code", "known_error": "In our tests on 21 metals, its reflectance near 633 nm missed the measured one by 4 percentage points in the median, but by 19 to 28 in copper, TiN and AuAl₂, and in an earlier test by 38 in VN."}, "notes": ["The spectrum is that of independent particles, without local fields or spin–orbit coupling. The free electrons' damping isn't calculated, but taken as 0.1 eV. The transitions between bands are smeared by 0.1 eV, and their lifetimes, which would smooth peaks and dips, are left out.", "A reflectance is a flat surface's at normal incidence, and the colour is that of its mirror reflection in daylight. They and ε are means over polarisations. The film is free-standing and has that mean ε, and the sunlight is AM1.5G. The sphere is far smaller than the wavelength, and a value for a range is a mean over photon energy.", "These are the figures of the magnetic order that is given, and can change much with that order. The plasma energy and colour can be far off if the moments are false. The 4f electrons of Nd are held in the core, so every transition from or to them is missing.", "The remaining notes are on the crystal's structure and ground state.", "Nd is calculated as trivalent, with its 4f electrons held in the core, so their moment and levels are left out. Its PAW file is pslibrary's, regenerated with an added f projector that was set by agreement with VASP.", "r²SCAN can give a metal moments that are too large, or that the real one lacks, and can choose the wrong order."], "caution": "Some of these results are doubtful; see the notes after them.", "structure": {"cell": {"a": 6.216, "c": 5.746}, "sites": [["Nd", "2c", "1/3", "2/3", 0.25], ["V", "2a", 0, 0, 0], ["Ge", "6h", 0.8029, 0.6058, 0.25]], "relaxed_in": "r²SCAN", "starting_structure": "a calculated one from the Materials Project"}, "values": {"unscreened_plasma_energy_of_free_electrons_eV": null, "polarisation_of_plasmon_and_onset": "none, as they are those of the mean ε", "lowest_plasmon_eV": null, "interband_onset_eV": null, "reflectance_percent": {"450 nm": 55, "550 nm": 57, "633 nm": 56, "650 nm": 55}, "permittivity_at_633_nm": {"ε1": 20, "ε2": 31}, "interband_ε2": {"0.5 eV": 15, "0.75 eV": 8.6, "1 eV": 17, "1.25 eV": 31, "1.5 eV": 26, "2 eV": 31, "3 eV": 26, "5 eV": 12}, "colour_CIELAB": {"L*": 80, "a*": 0, "b*": 1, "C*": 1}, "sunlight_absorbed_by_an_opaque_piece_percent": 45, "daylight_through_a_10_nm_film_percent": 13, "width_of_hyperbolic_range_eV": 0.0, "absorption_of_a_small_sphere_in_water_um2_per_um3": {"400 to 700 nm": 8.0, "700 to 1350 nm": 2.4}, "mean_interband_ε2_from_800_to_2500_nm": 19}, "ground_state": {"method": "r²SCAN", "program": "our DFT code", "energy_above_hull_meV_per_atom": 0, "magnetic_order_without_4f_moments": "antiferromagnetic"}, "notes_on_the_results": {"notes": ["In this method it is a semimetal, whose few free carriers depend on how the Fermi level is smeared. Their plasma energy comes out about 1.0 eV (1.0 across c and 0.9 along c), which is too rough to count as a value, and the plasmon gets none either.", "Up to 8 eV, the mean ε₂ of the transitions between bands has local peaks of 31 at 1.3 eV and 33 at 2.1 eV. It is already over 1 at 0.3 eV, the lowest energy that is looked at, so no onset is given.", "The absorption of a small sphere of it in water has no strong, clear peak between 0.5 and 5 eV, but rises to 50 μm² per μm³ by 5 eV. The sphere's plasmon needs ε₁ near −3.5 and a small ε₂.", "From 2.72 eV to 3.15 eV, ε₁ is negative for one polarisation and positive for another. But to count as hyperbolic it has to be larger in size than ε₂ in both, and no such range is 0.05 eV wide. Within that stretch it comes nearest at 2.97 eV, where ε is 5.5 + 28i across c and −4.5 + 23i along c."]}, "run_times": {"this_property": ["Our DFT code, r²SCAN single point with independent-particle optics (10 atoms, 576 k-points, 76 empty bands, spin-polarised): 45 min on 16 vCPUs (AMD EPYC)."]}}